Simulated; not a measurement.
{"property": "adsorption energy", "adsorbate": "EtSH", "adsorbate_name": "ethanethiol", "adsorbate_formula": "C2H6S", "surface": "bare TiN(100)", "series": ["Adsorption of H2S and the thiols, RSH, on bare TiN(100), changing the group R", "Adsorption of ethyl compounds, EtX, on bare TiN(100), changing the head group X", "Adsorption of EtSH on the bare (100) faces of cubic nitrides and carbides, changing the compound", "Adsorption of EtSH on the metals, nitrides and oxides that meet in selective deposition, changing the surface"], "definition": "The energy of the slab with one adsorbate, less those of the relaxed clean slab and the free adsorbate, so that a negative one means binding. It has no zero-point, thermal or spin–orbit term.", "method": "Plane-wave PAW DFT, with a dipole correction and Gaussian smearing of 0.2 eV, extrapolated to none. r²SCAN+rVV10 relaxed the slabs at a cutoff of 570 eV with a shifted 2×2 mesh, and their energies are single points with a Γ-centred 3×3 mesh. rev-vdW-DF2 and vdW-DF2 each relaxed the lowest structure and its references again, with no search of its own (so a looser form may be lower in it) and with the slab scaled to its own lattice, at 510 eV (570 for vdW-DF2). The free adsorbate is in a box, at Γ with 0.01 eV of smearing, relaxed from a conformer that the learned potential OrbMol chose. The DFT code's cutoffs are the middle of a smooth edge, and its single points have its search for lower electronic states. The slab's runs have no spin.", "slab": "The slab was cut from the bulk crystal, with 4 atomic layers. The lowest 2 are held at the bulk's places. Its cell has 52 Ti and 52 N, and one adsorbate on one side, which is 0.86 per nm².", "search": "The learned potential PET-MAD with D3 and another learned potential proposed poses from 240 starts and 72 further moves. DFT took a few steps in 10 trials, and went on to relax 4. The search was for the whole molecule, and didn't look for its reactions, whose products may lie much lower. Starts were put in contact, so a barrier may lie between the gas and a structure here.", "known_errors": "Against 5 measured energies of small molecules on RuO₂, IrO₂ and TiN, r²SCAN+rVV10 failed our check. It missed them by 0.47 eV on average (41% of their mean), mostly binding too strongly. The other methods' errors in the energies were 31% in rev-vdW-DF2, 17% in vdW-DF2 and 36% in RPBE. None of those adsorbates had S. Against the RPA on its own structures, on Cu, Ru, Mo and TiN, r²SCAN+rVV10 bound molecules more strongly by 0.42 eV on average (44%, in 38 cases), and atoms and radicals by 0.45 eV (12%, in 17). rev-vdW-DF2 did so by 21% and 13%. In 70 random cases, two searches that were at least as thorough as this one differed by over 0.05 eV in five (by up to 1.2 eV, or about 50%), and in a sixth only one of them found a minimum with the molecule whole. So a lower structure is missed in a few per cent or more. In 25 cases, 1.3 to 2 times the area moved the energy by 0.02 eV on average (1%), and 0.19 at most. On ten metallic faces two more held layers moved CO's and O's energies by 0.06 eV on average (2%), and by 0.13 at most. ", "adsorption_energy_eV": {"r²SCAN+rVV10": -0.85, "rev-vdW-DF2": -0.76, "vdW-DF2": -0.64}, "agreement": "The 3 functionals agree on the sign. They span 0.21 eV, or 25% of r²SCAN+rVV10's value.", "log10_of_the_desorption_rate_per_s": {"about": "Only an estimate, which takes the binding energy for the barrier. Its prefactor of 1e16 per second is assumed, and could be off by two or three powers of ten. Each 0.1 eV of error in the energy is about another, and r²SCAN+rVV10 mostly binds too strongly, so the true rate is probably higher, and may lie outside the range. A reaction may come first.", "150 °C": {"r²SCAN+rVV10": 6, "range_over_the_functionals": [6, 8]}, "300 °C": {"r²SCAN+rVV10": 9, "range_over_the_functionals": [9, 10]}}, "in_r²SCAN+rVV10": {"geometry": {"about": "A bond here is a distance within 0.4 Å of the sum of two covalent radii, or 0.3 Å with H.", "binding": "Its S is bonded to 1 Ti of the surface.", "bonds_to_the_surface": {"adsorbate S (which had bonds to 1 C and 1 H) to surface Ti (which had 5 N among its neighbours)": {"ang": [2.68], "bond_index_ICOBI": [0.3]}}, "height_of_its_lowest_S_over_the_outermost_N_and_Ti_ang": 2.68, "angles_free_and_adsorbed_deg": {"at its bonded S": [[96.6], [97.0]]}, "largest_move_in_the_slab_but_for_H_ang": {"Ti": 0.07}, "shortest_distance_to_its_periodic_images_ang": 7.72}, "parts_of_the_energy_eV": {"straining_the_slab": 0.06, "straining_the_adsorbate": 0.03, "joining_the_two_in_those_shapes": -0.94}, "rVV10's_term_within_the_whole_eV": -0.33, "bader_charges_e": {"net_on_the_adsorbate's_atoms": -0.02, "at_its_closest_bonds_before_and_after": {"adsorbate S (which had bonds to 1 C and 1 H)": [0.0, -0.05], "surface Ti (which had 5 N among its neighbours)": [1.84, 1.85]}}, "dipole_of_the_free_adsorbate_debye": 1.72, "work_function_clean_and_covered_eV": [2.78, 2.35], "d_band_centre_of_the_clean_site_from_the_fermi_level_eV": {"Ti": 0.83}, "structure": {"about": "In Å, from the slab's nearest atom, with z along the outward normal.", "cell_ang": [[10.77, 0.0, 0.0], [0.0, 10.77, 0.0], [0.0, 0.0, 27.0]], "adsorbate": ["C -0.15 -0.39 3.45", "C -1.58 -0.88 3.40", "S -1.62 -2.59 2.76", "H -0.11 0.66 3.71", "H 0.44 -0.96 4.18", "H 0.36 -0.52 2.48", "H -2.03 -0.88 4.39", "H -2.18 -0.26 2.73", "H -2.94 -2.81 2.94"], "nearest_atoms_of_the_slab": ["Ti 0.00 0.00 0.00", "N -2.08 -0.41 0.15", "Ti -1.66 -2.49 0.08", "N 0.43 -2.08 0.15", "N -3.74 -2.91 0.15", "N 2.07 0.41 0.16", "N -1.24 -4.58 0.15", "Ti -2.49 1.65 0.00", "Ti -4.15 -0.83 0.00", "Ti 2.48 -1.67 0.00", "N -0.42 2.07 0.16", "Ti -3.32 -4.98 0.00", "N -4.56 1.24 0.16"]}}, "as_the_other_functionals_relaxed_it": {"rev-vdW-DF2": {"lattice_longer_by_percent": 0.1, "bond_from_its_S_to_Ti_ang": 2.68}, "vdW-DF2": {"lattice_longer_by_percent": 2.5, "bond_from_its_S_to_Ti_ang": 2.8}}, "orbital_levels_from_the_vacuum_eV": {"about": "An empty level within 1.2 eV of the vacuum is left out.", "r²SCAN+rVV10": {"free_adsorbate": {"highest_filled": -5.78}}}, "runs_below": "They are those on the slab with its adsorbate, and any that ran out of memory. The references' had like inputs, and are left out with their warnings. The first steps were stopped after six on purpose, which the DFT code can call a failure.", "run_times": ["relaxations with a learned potential, and not DFT, 2 runs (113 atoms): 2 to 37 s each on one shared H100.", "anneals by molecular dynamics, and relaxations with a learned potential, and not DFT (113 atoms): 62 s on one shared H100.", "search for poses with the learned potential PET-MAD-S 1.6.0 and D3 (113 atoms): 812 s on 16 vCPUs (Intel Xeon).", "r²SCAN+rVV10 first steps from several poses in the DFT code, 3 runs (113 atoms): 514 to 1,038 s each on 8 vCPUs (AMD EPYC).", "r²SCAN+rVV10 relaxation, 3 runs (113 atoms): 73 to 78 s each on 8 vCPUs (AMD EPYC).", "r²SCAN+rVV10 single point, 4 runs (113 atoms): 170 to 285 s each on 16 vCPUs (AMD EPYC).", "run in the DFT code that needed more memory: 362 s on 8 vCPUs (AMD EPYC).", "rev-vdW-DF2 relaxation (113 atoms): 301 s on 8 vCPUs (AMD EPYC).", "rev-vdW-DF2 single point (113 atoms): 58 s on 16 vCPUs (AMD EPYC).", "vdW-DF2 relaxation (113 atoms): 542 s on 8 vCPUs (AMD EPYC).", "vdW-DF2 single point (113 atoms): 82 s on 16 vCPUs (AMD EPYC)."]}